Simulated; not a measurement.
{"formula": "CuBF4", "space_group": "P2_1/c", "property": "Bader charges", "method": {"name": "r²SCAN, with Bader's analysis of the density", "program": "our DFT code", "known_error": "In our tests on over 100 crystals, our DFT code's and VASP's mean charges of an element differed by 0.01 e in the median, and by about 0.3 e at most, in perchlorates, where our DFT code's match a calculation with all the electrons."}, "notes": ["A Bader charge is not an oxidation state: in a salt it's usually smaller, and in an alloy it also counts how the atoms share the space.", "Our own script averages the atoms' charges, and gives any maximum of the density on a bond between two like atoms of a non-metal or metalloid to those atoms.", "The remaining notes are on the crystal's structure and ground state.", "r²SCAN puts Cu's and Ag's filled d levels too high, so such a compound's gap is typically 1 to 2 eV too narrow, and can close."], "structure": {"cell": {"a": 4.737, "b": 9.16, "c": 7.299, "beta": 115.96}, "sites": [["Cu", "4e", 0.0208, 0.0301, 0.1761], ["B", "4e", 0.3198, 0.1755, 0.6499], ["F", "4e", 0.0534, 0.1483, 0.4729], ["F", "4e", 0.3044, 0.0986, 0.8166], ["F", "4e", 0.3365, 0.1727, 0.1971], ["F", "4e", 0.4085, 0.6364, 0.8626]], "relaxed_in": "r²SCAN", "starting_structure": "a calculated one from the Alexandria database"}, "values": {"mean_charges_e": {"Cu": 0.82, "B": 2.52, "F": -0.83}, "mean_basin_volumes_Å3": {"Cu": 15.1, "B": 1.0, "F": 13.8}}, "ground_state": {"method": "r²SCAN", "program": "our DFT code", "energy_above_hull_meV_per_atom": 70, "magnetic_order": "none"}, "run_times": {"this_property": ["Our DFT code, r²SCAN single point with Bader charges (24 atoms, 144 k-points): 17 s on 16 vCPUs (AMD EPYC)."]}}